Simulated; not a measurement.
{"formula": "Ag2AlBO4", "space_group": "I-4", "property": "piezoelectric response", "method": {"name": "r²SCAN, from the Berry phases and stresses of strained cells, the Born charges and the vibrations at Γ, at 0 K", "program": "dft", "known_error": "In our tests of r²SCAN on three crystals like wurtzite, d₃₃ was 2 to 20% from the measured one, and a soft crystal's coefficients, or those whose electrons' and atoms' parts largely cancel, can be much further off."}, "notes": ["The coefficients are the independent ones of one domain, in Voigt's notation, with x along a and y in the plane of a and b. e is for a held strain, and d for a free crystal. Both change sign in the inverted crystal.", "The remaining notes are on the crystal's structure and ground state.", "r²SCAN puts Cu's and Ag's filled d levels too high, so such a compound's gap is typically 0.8 to 1.5 eV too narrow, and can close."], "structure": {"cell": {"a": 4.837, "c": 7.427}, "sites": [["Ag", "2a", 0, 0, 0], ["Ag", "2c", 0, 0.5, 0.25], ["Al", "2b", 0, 0, 0.5], ["B", "2d", 0, 0.5, 0.75], ["O", "8g", 0.1141, 0.2762, 0.6354]], "relaxed_in": "r²SCAN", "starting_structure": "a calculated one from the Alexandria database"}, "values": {"largest_longitudinal_e_C_per_m2": 0.52, "largest_longitudinal_d_pC_per_N": 4.5, "largest_shear_d_pC_per_N": 9.6, "size_of_hydrostatic_d_pC_per_N": 0.0, "largest_longitudinal_g_mV_m_per_N": 48.5, "largest_thickness_coupling_k2_percent": 1.3, "largest_shear_thickness_coupling_k2_percent": 4.2, "largest_clamped_film_e31f_C_per_m2": 0.7, "largest_harvesting_figure_GPa": 5.4, "e_C_per_m2": {"e14": 0.27, "e15": -0.31, "e31": -0.6, "e36": 0.02}, "d_pC_per_N": {"d14": 5.2, "d15": -5.9, "d31": -4.8, "d36": -0.4}, "elastic_constants_GPa": {"C11": 239, "C12": 113, "C13": 137, "C33": 185, "C44": 52.8, "C66": 41.9, "C16": -3.7}}, "ground_state": {"method": "r²SCAN", "program": "dft", "energy_above_hull_meV_per_atom": 71, "magnetic_order": "none"}, "notes_on_the_results": {"notes": ["The longitudinal e is largest in size along (x, y, z) = (0.17, 0.80, 0.58), at +0.52 C/m². Of that, −0.08 comes from the electrons with the atoms held, and +0.60 from the atoms' shifts, to which the vibration at 486 cm⁻¹ (53% O and 45% Al, by kinetic energy) gives +0.39.", "A plate's most nearly longitudinal thickness vibration has a coupling k² of up to 1.3%, with the plate's normal along (x, y, z) = (0.18, 0.79, 0.59). Along it, the static permittivity with the cell held is 10.1, and the stiffness against stretching is 234 GPa. A shear thickness vibration's k² is up to 4.2%, with the normal along (x, y, z) = (0.59, 0.39, 0.71). Its motion is along (x, y, z) = (−0.59, 0.81, 0.06), with an e of 0.48 C/m² in size and a stiffness at zero field of 57.9 GPa. The static permittivity along that normal is 10.3.", "In a film that its substrate holds in the plane, the transverse coefficient e₃₁,f, which is the charge on its faces for a stretch in the plane, is up to 0.70 C/m² in size, with the film's normal along (x, y, z) = (0.13, 0.80, 0.58). With that normal, e₃₁,f is −0.70 C/m² for a stretch along (x, y, z) = (0.87, 0.20, −0.46), against −0.35 for one across that. Of the −0.70, +0.13 comes from the electrons with the atoms held, and −0.83 from the atoms' shifts, to which the vibration at 486 cm⁻¹ (53% O and 45% Al, by kinetic energy) gives −0.43. The harvesting figure e₃₁,f²/ε is up to 5.4 GPa, with the normal along (x, y, z) = (0.12, 0.81, 0.57), where the film's relative permittivity is 10.2.", "In size, the largest longitudinal d is 4.5 pC/N, along (x, y, z) = (0.18, 0.80, 0.58). The largest voltage coefficient g of a plate with electrodes on its faces, which is d over the free crystal's permittivity, both along its normal, is 48.5 mV m/N, along (x, y, z) = (0.18, 0.81, 0.56). The largest shear coefficient of any cut is 9.6 pC/N in size, with the field along c, and the shear in the plane normal to the field. The crystal isn't polar, so an equal pressure on all sides gives no polarisation."]}, "run_times": {"this_property": ["r²SCAN DFPT Γ-point phonons, permittivity and Born charges with their ground state (8 atoms, 6×6×6 k-mesh, further k-points of its own for the field's response): 28 s on 16 vCPUs (AMD EPYC).", "r²SCAN single point with Berry-phase polarisation, 5 runs (8 atoms, 7×7×7 k-mesh): 21 to 42 s each on 4 vCPUs (AMD EPYC), summing to 2.7 min.", "Together these used 18 vCPU-minutes."]}}